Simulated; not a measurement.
{"what": "The passage of one Na atom through monolayer 1T-PtSe₂ with one Pt vacancy.", "series": ["Metals through monolayer 1T-PtSe₂ with one Pt vacancy (the metal changes)", "Na through openings in monolayer 1T-PtSe₂ (the opening changes)", "Na through sheets with one metal vacancy (the sheet changes)"], "method": "Plane-wave PAW DFT in our DFT code, with a smooth cutoff about 570 eV, Gaussian smearing of 0.01 eV, a dipole correction and a search for lower electronic states at each minimum and top. Structures, and every value that names no other method, are from r²SCAN+rVV10 on Γ alone, at its own lattice constant. The values of HSE06+rVV10, rev-vdW-DF2, RPBE are single points at those structures, and not their own minima or saddles. HSE06's rVV10 has our DFT code's own fitted damping. RPBE has no dispersion. Each value under energies includes the change that r²SCAN+rVV10 gave on a Γ-centred 3×3 k-mesh. The periodic cell is neutral, with one guest, and the sheet free-standing, with no substrate, metal film or field. Energies are static, with no zero-point or thermal terms, and with collinear spin and no spin–orbit coupling.", "search": "The learned potential PET-MAD-S 1.6 proposed the structures: it dropped the atom on up to ten spots of each face (or of one, where they're alike) and put it at 16 random places in the sheet, all within 2.7 Å of the defect's middle, and relaxed 4 ways through, of which 2 had their minima relaxed in DFT. The minima and tops given here were then relaxed in r²SCAN+rVV10, with every atom free and the cell fixed, the tops by a climbing elastic band. The atom was also dropped into the widest channel in r²SCAN+rVV10 itself. The path is the lowest over all those hops, which may be joined through copies by symmetry. Hops that looked far lower than the highest weren't climbed. No path was tried on which the atom stays behind in place of one of the sheet's, so a lower route may exist. In the empty opening one Se has moved into the Pt site. If no minimum had that Se back and the guest on that site, one was started so.", "lab_check": "The barriers are unchecked, as we found no measured one for a metal's passage through a known opening. Against related measurements, mostly on supported sheets or bulk crystals, r²SCAN+rVV10 missed two of our marks. Taking a top under the free atom's energy plus 0.3 eV as passable, it gave 4 of 5 reported outcomes (3 of them inferred with DFT's help), but not the only one that was blocked, Au at bilayer silica. For K on graphene it gave a binding 46% (0.46 eV) stronger, and a height just over 7% lower, than those on graphite, against marks of 25% and 7%. It met our marks on 6 bond lengths in graphene's holes (1.2% off on average; 4 are EXAFS fits of N-doped carbon powders) and on adatoms' sites and magnetism (5 of 6 right, but not Co's site).", "known_errors": "The search can miss a lower path or minimum. A second one, with other random starts and twice the effort, moved 5 of 58 random cases' barriers by over 0.1 eV: one down by 0.4 eV (53%), and four up by 8 to 14%. Another learned potential led DFT to a barrier over 0.1 eV lower in 2 of 27 (by 4 to 5%), and to such a deeper minimum in 1 of 28 (by 7% of its binding). Cells about twice as large moved 10 barriers by 0.05 eV on average (1.5% of their mean, but 45% of the smallest), and their binding energies by up to 7%, though the cases that depend most on the k-mesh weren't among them. In 4 cases VASP, on the same structures, differed by up to 0.02 eV in the barrier (at most 8%) and up to 0.13 eV in the binding energy (29% of that one).", "definitions": "A minimum counts if the guest has pulled none of the sheet's atoms from its place and lies within 3.5 Å of the defect's axis, or else only where no other was found. A landing is the lowest such one that an atom dropped from that side relaxed into, which can lie within the sheet, or at which the proposed paths stopped at over 1.8 Å from the middle on that side, if the way from there has the same top. A barrier is the path's top over that landing, so it leaves out the energy to get away again afterwards. The binding energy is the free atom's and the empty sheet's, less that of the deepest minimum that counts, which needn't lie on the path. A height is over the sheet's middle plane, as that lies about the atom. The solid metal is bcc Na. Here the atoms also count as in their places if all are within 1 Å of their sites in the perfect lattice, though moves and changed bonds count from the rebuilt empty opening.", "empty_sheet": {"cell": "Se32Pt15", "unstrained_lattice_constant_A": 3.684, "faces_are_alike": false, "widest_straight_channel_radius_to_the_nuclei_A": 1.81, "cell_moment_muB": {"r²SCAN+rVV10": 0.0, "HSE06+rVV10": 0.0, "rev-vdW-DF2": 0.0, "RPBE": 0.0}, "highest_filled_and_lowest_empty_level_from_the_upper_vacuum_eV": {"r²SCAN+rVV10": [-5.44, -4.6], "HSE06+rVV10": [-5.63, -4.49]}, "about": "This is the lowest form that was found from starts near the plain cut. One whose atoms have hopped to other sites could be lower.", "largest_move_as_the_opening_relaxed_A": 2.25, "rebuilt": "Its lowest form that was found, which is used here, has moved one Se from a height of -1.3 to -0.2 Å."}, "free_atom_moment_muB": {"r²SCAN+rVV10": 1.0, "HSE06+rVV10": 1.0, "rev-vdW-DF2": 1.0, "RPBE": 1.0}, "energies": {"barrier_from_above_eV": {"r²SCAN+rVV10": 0.95, "HSE06+rVV10": 1.2, "rev-vdW-DF2": 0.83, "RPBE": 0.66}, "barrier_from_below_eV": {"r²SCAN+rVV10": 0.97, "HSE06+rVV10": 1.16, "rev-vdW-DF2": 0.89, "RPBE": 0.65}, "binding_energy_eV": {"r²SCAN+rVV10": 2.77, "HSE06+rVV10": 2.36, "rev-vdW-DF2": 2.4, "RPBE": 2.14}, "top_over_the_free_atom_eV": {"r²SCAN+rVV10": -1.61, "HSE06+rVV10": -1.42, "rev-vdW-DF2": -1.33, "RPBE": -1.29}, "top_over_the_deepest_minimum_eV": {"r²SCAN+rVV10": 1.16, "HSE06+rVV10": 0.94, "rev-vdW-DF2": 1.07, "RPBE": 0.85}, "deepest_minimum_over_the_solid_metal_eV": {"r²SCAN+rVV10": -1.64}, "top_over_the_solid_metal_eV": {"r²SCAN+rVV10": -0.48}, "deepest_minimum_over_an_adatom_on_the_perfect_sheet_eV": {"r²SCAN+rVV10": -1.06, "HSE06+rVV10": -0.75, "rev-vdW-DF2": -0.91, "RPBE": -0.92}, "top_over_an_adatom_on_the_perfect_sheet_eV": {"r²SCAN+rVV10": 0.1, "HSE06+rVV10": 0.19, "rev-vdW-DF2": 0.16, "RPBE": -0.06}}, "agreement": {"barrier_from_above": "The 4 functionals span 0.54 eV (57% of r²SCAN+rVV10's value), and agree on the sign.", "binding_energy": "The 4 functionals span 0.63 eV (23% of r²SCAN+rVV10's value), and agree on the sign.", "top_over_the_free_atom": "The 4 functionals span 0.32 eV (20% of r²SCAN+rVV10's value), and agree on the sign."}, "rates": {"about": "log₁₀ of the passages a second of an atom at the upper landing, by Arrhenius's law with an assumed, and not calculated, attempt frequency of 10¹³ per second. It leaves out getting away on the far side, and the atom's leaving by easier ways.", "at_100_C": {"r²SCAN+rVV10": 0.2, "HSE06+rVV10": -3.2, "rev-vdW-DF2": 1.8, "RPBE": 4.1, "spread_in_decades": 7.3}, "at_400_C": {"r²SCAN+rVV10": 5.9, "HSE06+rVV10": 4.0, "rev-vdW-DF2": 6.8, "RPBE": 8.1, "spread_in_decades": 4.0}}, "landing_from_above": {"height_A": 2.79, "nearest_neighbours_A": {"Se": [2.78, 2.83, 2.83]}, "guest_hirshfeld_moment_muB": 0.01, "guest_bader_charge_e": 0.86, "sheet_bonds_opened": ["Se–Se from 2.61 to 3.56 Å"], "largest_move_of_a_sheet_atom_A": 0.78, "cell_moment_muB": {"r²SCAN+rVV10": 1.0, "HSE06+rVV10": 1.0, "rev-vdW-DF2": 1.0, "RPBE": 1.0}, "highest_filled_and_lowest_empty_level_from_the_upper_vacuum_eV": {"r²SCAN+rVV10": [-4.66, -4.36], "HSE06+rVV10": [-4.88, -4.26]}}, "landing_from_below": {"height_A": -2.24, "nearest_neighbours_A": {"Pt": [2.95, 2.95]}, "guest_hirshfeld_moment_muB": 0.0, "guest_bader_charge_e": 0.88, "largest_move_of_a_sheet_atom_A": 0.13, "cell_moment_muB": {"r²SCAN+rVV10": 1.0, "HSE06+rVV10": 1.0, "rev-vdW-DF2": 1.0, "RPBE": 1.0}, "highest_filled_and_lowest_empty_level_from_the_upper_vacuum_eV": {"r²SCAN+rVV10": [-5.13, -4.68], "HSE06+rVV10": [-5.47, -4.62]}}, "deepest_minimum": {"height_A": -0.01, "nearest_neighbours_A": {"Se": [2.86, 2.86, 2.86, 2.87, 2.88, 2.88]}, "guest_hirshfeld_moment_muB": 0.02, "guest_bader_charge_e": 0.83, "sheet_bonds_opened": ["Se–Se from 2.60 to 3.88 Å", "Se–Se from 2.61 to 5.73 Å", "Se–Se from 2.68 to 4.23 Å", "Se–Se from 2.68 to 4.25 Å", "Se–Se from 2.60 to 3.84 Å"], "sheet_bonds_made": ["Pt–Se from 3.55 to 2.49 Å", "Pt–Se from 3.55 to 2.49 Å"], "largest_move_of_a_sheet_atom_A": 2.61, "cell_moment_muB": {"r²SCAN+rVV10": 1.0, "HSE06+rVV10": 1.0, "rev-vdW-DF2": 1.0, "RPBE": 1.0}, "highest_filled_and_lowest_empty_level_from_the_upper_vacuum_eV": {"r²SCAN+rVV10": [-5.6, -5.47], "HSE06+rVV10": [-5.9, -5.5]}}, "top_of_the_path": {"height_A": -1.75, "nearest_neighbours_A": {"Se": [2.82], "Pt": [2.9, 2.9]}, "guest_hirshfeld_moment_muB": 0.01, "guest_bader_charge_e": 0.85, "sheet_bonds_opened": ["Se–Se from 2.60 to 4.64 Å", "Se–Se from 2.61 to 4.10 Å", "Se–Se from 2.60 to 4.64 Å"], "largest_move_of_a_sheet_atom_A": 2.48, "cell_moment_muB": {"r²SCAN+rVV10": 1.0, "HSE06+rVV10": 1.0, "rev-vdW-DF2": 1.0, "RPBE": 1.0}, "highest_filled_and_lowest_empty_level_from_the_upper_vacuum_eV": {"r²SCAN+rVV10": [-5.36, -5.06], "HSE06+rVV10": [-5.61, -4.99]}, "energy_of_bending_the_sheet_alone_eV": 1.38}, "path": {"about": "From above to below, in r²SCAN+rVV10, without the finer mesh. Energies count from the landing from above, and the images' include the smearing's entropy.", "steps": [{"minimum_eV": 0.0, "height_A": 2.79, "nearest_neighbours_A": {"Se": [2.78, 2.83, 2.83]}}, {"hop": "climbed", "top_eV": 0.95, "images_height_A": [2.79, 2.34, 0.83, 0.01, -0.85, -1.75, -2.25, -2.29, -2.24], "images_eV": [0.0, 0.21, 0.43, 0.52, 0.77, 0.95, 0.95, 0.45, 0.07], "images_cell_moment_muB": [1.0, 1.0, 1.0, 1.0, 1.0, 1.0, 1.0, 1.0, 1.0]}, {"minimum_eV": 0.07, "height_A": -2.24, "nearest_neighbours_A": {"Pt": [2.95, 2.95]}}], "crosses_this_far_from_the_axis_A": 0.6, "higher_paths_tops_eV": [1.38]}, "structures": {"about": "Cartesian positions in Å, from r²SCAN+rVV10, of the guest and of 24 of the sheet's atoms about its way.", "cell": [[14.737, 0.0, 0.0], [-7.368, 12.763, 0.0], [0.0, 0.0, 17.0]], "empty": ["Se 1.89 -1.15 1.36", "Se 0.00 -0.21 -0.15", "Pt -1.84 3.14 -0.05", "Se 0.00 2.02 1.21", "Se -1.96 1.08 -1.46", "Pt 1.82 -3.24 0.06", "Se 3.75 -4.32 1.33", "Se 1.82 -5.30 -1.30", "Pt 3.67 -0.04 -0.03", "Se 5.50 -1.11 1.29", "Se 3.62 -2.17 -1.35", "Pt 1.84 3.14 -0.05", "Se 3.67 2.09 1.30", "Se 1.96 1.08 -1.46", "Se 0.00 4.22 -1.39", "Se -3.75 -4.32 1.33", "Pt -3.67 -0.04 -0.03", "Se -1.89 -1.15 1.36", "Se -3.62 -2.17 -1.35", "Se -3.67 2.09 1.30", "Pt 0.00 -6.42 0.01", "Pt -1.82 -3.24 0.06", "Se 0.00 -4.28 1.34", "Se -1.82 -5.30 -1.30"], "landing_from_above": ["Na 0.00 0.08 2.73", "Se 2.11 -1.32 1.47", "Se 0.00 -0.26 -0.38", "Pt -1.83 3.18 0.05", "Se 0.00 2.66 1.66", "Se -1.82 1.07 -1.32", "Pt 1.86 -3.30 0.03", "Se 3.75 -4.34 1.29", "Se 1.79 -5.33 -1.39", "Pt 3.67 -0.05 -0.02", "Se 5.52 -1.10 1.25", "Se 3.63 -2.18 -1.37", "Pt 1.83 3.18 0.05", "Se 3.69 2.08 1.32", "Se 1.82 1.07 -1.32", "Se 0.00 4.22 -1.31", "Se -3.75 -4.34 1.29", "Pt -3.67 -0.05 -0.02", "Se -2.11 -1.32 1.47", "Se -3.63 -2.18 -1.37", "Se -3.69 2.08 1.32", "Pt 0.00 -6.44 -0.04", "Pt -1.86 -3.30 0.03", "Se 0.00 -4.32 1.29", "Se -1.79 -5.33 -1.39"], "landing_from_below": ["Na 0.00 -2.77 -2.22", "Se 1.89 -1.15 1.35", "Se 0.00 -0.23 -0.15", "Pt -1.83 3.14 -0.06", "Se 0.00 2.07 1.24", "Se -1.95 1.07 -1.46", "Pt 1.84 -3.22 0.04", "Se 3.85 -4.38 1.40", "Se 1.83 -5.30 -1.31", "Pt 3.68 -0.04 -0.03", "Se 5.50 -1.11 1.29", "Se 3.64 -2.17 -1.34", "Pt 1.83 3.14 -0.06", "Se 3.68 2.09 1.29", "Se 1.95 1.07 -1.46", "Se 0.00 4.21 -1.39", "Se -3.85 -4.38 1.40", "Pt -3.68 -0.04 -0.03", "Se -1.89 -1.15 1.35", "Se -3.64 -2.17 -1.34", "Se -3.68 2.09 1.29", "Pt 0.00 -6.40 0.00", "Pt -1.84 -3.22 0.04", "Se 0.00 -4.25 1.31", "Se -1.83 -5.30 -1.31"], "deepest_minimum": ["Na 0.00 0.00 -0.01", "Se 2.12 -1.23 1.51", "Se -0.01 -2.44 -1.49", "Pt -1.82 3.17 -0.02", "Se 0.01 2.44 1.49", "Se -2.12 1.23 -1.52", "Pt 1.82 -3.17 0.01", "Se 3.68 -4.25 1.35", "Se 1.84 -5.31 -1.34", "Pt 3.66 0.01 0.01", "Se 5.52 -1.07 1.35", "Se 3.66 -2.12 -1.32", "Pt 1.85 3.21 0.00", "Se 3.68 2.14 1.33", "Se 2.11 1.24 -1.50", "Se 0.01 4.26 -1.33", "Se -3.70 -4.25 1.34", "Pt -3.66 -0.01 -0.01", "Se -2.11 -1.23 1.49", "Se -3.68 -2.14 -1.33", "Se -3.66 2.12 1.32", "Pt 0.00 -6.38 -0.01", "Pt -1.85 -3.21 0.00", "Se -0.01 -4.26 1.33", "Se -1.83 -5.33 -1.34"], "top_of_the_path": ["Na 0.00 -2.09 -1.67", "Se 1.88 -1.17 1.36", "Se 0.00 0.60 -2.49", "Pt -1.84 3.14 -0.08", "Se 0.00 2.18 1.29", "Se -2.15 1.20 -1.57", "Pt 1.87 -3.30 0.20", "Se 3.80 -4.37 1.45", "Se 1.81 -5.36 -1.21", "Pt 3.63 -0.08 -0.01", "Se 5.49 -1.11 1.32", "Se 3.60 -2.24 -1.27", "Pt 1.84 3.14 -0.08", "Se 3.64 2.06 1.31", "Se 2.15 1.20 -1.57", "Se 0.00 4.23 -1.38", "Se -3.80 -4.37 1.45", "Pt -3.63 -0.08 -0.01", "Se -1.87 -1.17 1.36", "Se -3.60 -2.23 -1.27", "Se -3.64 2.06 1.31", "Pt 0.00 -6.45 0.12", "Pt -1.87 -3.30 0.20", "Se 0.00 -4.32 1.46", "Se -1.81 -5.36 -1.21"]}, "run_times": ["relaxation with r²SCAN+rVV10 in our DFT code (3 atoms): 9 s on 8 vCPUs (AMD EPYC).", "starting structures, relaxed by the learned potential PET-MAD-S 1.6 (47 atoms): 36 s on 4 vCPUs (AMD EPYC).", "r²SCAN+rVV10 relaxations in our DFT code, with searches for lower electronic states, 36 runs (47 to 48 atoms): 65 to 494 s each on 16 vCPUs (AMD EPYC).", "a search for resting places and paths, by the learned potential PET-MAD-S 1.6 (48 atoms): 506 s on 8 vCPUs (Intel Xeon).", "r²SCAN+rVV10 climbing elastic band in our DFT code, with a search for lower electronic states at its top, 4 runs (48 atoms): 945 to 1,460 s each on 16 vCPUs (AMD EPYC).", "single points in our DFT code, with searches for lower electronic states, by r²SCAN+rVV10, rev-vdW-DF2, RPBE, 6 runs (1 to 48 atoms): 69 to 868 s each on 16 vCPUs (AMD EPYC).", "HSE06+rVV10 single point in our DFT code, started from r²SCAN+rVV10's, with searches for lower electronic states, 5 runs (1 to 48 atoms): 11 to 75 s each on one H200.", "HSE06+rVV10 single point in our DFT code, started from r²SCAN+rVV10's, with searches for lower electronic states (48 atoms): 63 s on one H100.", "single points in our DFT code, with searches for lower electronic states, by r²SCAN+rVV10 (47 atoms): 148 s on 16 vCPUs (AMD EPYC).", "r²SCAN+rVV10 relaxation of the solid metal in our DFT code (1 atoms): 19 s on 8 vCPUs (AMD EPYC)."]}